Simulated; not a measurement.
{"formula": "Ag2SnTeO6", "space_group": "C2/m", "property": "electric field gradients and quadrupole couplings", "method": {"name": "r²SCAN", "program": "dft", "known_error": "In our tests on 74 crystals, 83 quadrupole couplings of various elements lay typically 10% from the measured ones, and within 25% four times in five, though small ones can be far off."}, "notes": ["The gradients are for atoms at rest. Vzz is the tensor's principal value of largest size. A coupling is the size of eQVzz/h, for the isotope's tabulated quadrupole moment Q (Stone, IAEA, INDC(NDS)-0833, 2021). A site's number counts its element's sites in the structure's order.", "Spin–orbit coupling is left out, which can move the gradients at and beside Sn and Te. In our tests it moved some heavy elements' by next to nothing, and Bi's in Bi₂Se₃ by over half.", "The remaining notes are on the crystal's structure and ground state.", "The ground state's two gaps alone don't show whether spin–orbit coupling has inverted the bands.", "r²SCAN puts Cu's and Ag's filled d levels too high, so such a compound's gap is typically 0.8 to 1.5 eV too narrow, and can close."], "caution": "Some of these results are doubtful; see the notes after them.", "values": {"sites": {"Ag": {"Vzz_1e21_V_per_m2": -4.53, "asymmetry": 0.45}, "Sn": {"Vzz_1e21_V_per_m2": -0.7, "asymmetry": 0.81}, "Te": {"Vzz_1e21_V_per_m2": 1.27, "asymmetry": 0.87}, "O1": {"Vzz_1e21_V_per_m2": 13.7, "asymmetry": 0.53, "Vzz_axis": "towards a neighbouring Te", "isotope": "17O", "quadrupole_coupling_size_MHz": 8.49, "highest_NQR_line_MHz": 2.43}, "O2": {"Vzz_1e21_V_per_m2": 14.3, "asymmetry": 0.09, "Vzz_axis": "towards a neighbouring Te", "isotope": "17O", "quadrupole_coupling_size_MHz": 8.84, "highest_NQR_line_MHz": 2.65}}}, "structure": {"cell": {"a": 9.539, "b": 5.59, "c": 5.535, "beta": 125.55}, "sites": [["Ag", "4i", 0.2501, 0, 0.7571], ["Sn", "2a", 0, 0, 0], ["Te", "2d", 0, 0.5, 0.5], ["O", "4i", 0.2589, 0, 0.3538], ["O", "8j", 0.0507, 0.2573, 0.7903]], "relaxed_in": "r²SCAN", "starting_structure": "a calculated one from the Alexandria database"}, "ground_state": {"method": "r²SCAN", "program": "dft", "energy_above_hull_meV_per_atom": 71, "magnetic_order": "none"}, "notes_on_the_results": {"notes": ["By Löwdin's projections, O1's p orbital along the axis of Vzz holds 1.46 electrons, and the two across it 1.82 each on average; O2's p orbital along the axis of Vzz holds 1.46 electrons, and the two across it 1.83 each on average. These counts move charge from anions to cations, so they compare only between sites with like neighbours, and to about 0.03 electron. In our tests such counts followed large changes of a gradient, but not always those of about 10%.", "Where the asymmetry is near 1, Vzz's sign and axis say little."]}, "run_times": {"this_property": ["r²SCAN single point with electric field gradients, 2 runs (10 atoms): 11 s (1,536 k-points) and 28 s (15×15×15 k-mesh) on 16 vCPUs (AMD EPYC).", "r²SCAN single point (10 atoms, 9×9×9 k-mesh): 15 s on 16 vCPUs (AMD EPYC).", "Together these used 14 vCPU-minutes."]}}